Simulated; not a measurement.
{"formula": "YNiAl", "space_group": "Pnma", "property": "optical response and colour of a metal", "method": {"name": "r²SCAN", "program": "dft", "known_error": "In our tests on 21 metals, its reflectance near 633 nm missed the measured one by 4 percentage points in the median, but by 19 to 28 in copper, TiN and AuAl₂, and in an earlier test by 38 in VN."}, "notes": ["The spectrum is that of independent particles, without local fields or spin–orbit coupling. The free electrons' damping isn't calculated, but taken as 0.1 eV. The transitions between bands are smeared by 0.1 eV, and their lifetimes, which would smooth peaks and dips, are left out.", "A reflectance is a flat surface's at normal incidence, and the colour is that of its mirror reflection in daylight. They and ε are means over polarisations. The film is free-standing and has that mean ε, and the sunlight is AM1.5G. The sphere is far smaller than the wavelength, and a value for a range is a mean over photon energy.", "The lowest plasmon is taken as the first energy at which ε₁ rises through zero with an ε₂ under 2, or under 5 if that zero is sharp. The strongest peak of energy loss can lie far higher. Over 8 eV ε₁ often grazes zero, so the plasmon can be many eV wide, and another zero could have counted. Its energy hasn't been tested against measurement."], "values": {"unscreened_plasma_energy_of_free_electrons_eV": 3.3, "least_unscreened_plasma_energy_over_polarisations_eV": 2.67, "polarisation_of_plasmon_and_onset": "along b", "lowest_plasmon_eV": 14.52, "interband_onset_eV": null, "reflectance_percent": {"450 nm": 53, "550 nm": 56, "633 nm": 58, "650 nm": 57}, "permittivity_at_633_nm": {"ε1": -0.95, "ε2": 23}, "interband_ε2": {"0.5 eV": 52, "0.75 eV": 41, "1 eV": 42, "1.25 eV": 38, "1.5 eV": 26, "2 eV": 23, "3 eV": 11, "5 eV": 6.4}, "plasmonic_quality_−ε1/ε2_at_633_nm": 0.04, "colour_CIELAB": {"L*": 80, "a*": 0, "b*": 3, "C*": 3}, "sunlight_absorbed_by_an_opaque_piece_percent": 40, "daylight_through_a_10_nm_film_percent": 22, "width_of_hyperbolic_range_eV": 0.0, "absorption_of_a_small_sphere_in_water_um2_per_um3": {"400 to 700 nm": 18, "700 to 1350 nm": 4.7}, "mean_interband_ε2_from_800_to_2500_nm": 40}, "structure": {"cell": {"a": 6.704, "b": 4.261, "c": 7.568}, "sites": [["Y", "4c", 0.036, 0.25, 0.1758], ["Ni", "4c", 0.2755, 0.25, 0.8769], ["Al", "4c", 0.1377, 0.25, 0.5602]], "relaxed_in": "r²SCAN", "starting_structure": "a calculated one from the Alexandria database"}, "ground_state": {"method": "r²SCAN", "program": "dft", "energy_above_hull_meV_per_atom": 0, "magnetic_order": "none"}, "notes_on_the_results": {"notes": ["The free electrons' plasma energy is 3.30 eV (3.4 along a, 3.7 along b and 2.7 along c). The plasmon is given for light polarised along b, where the crystal conducts best. That polarisation's ε₁ first rises through zero at 1.84 eV, but with an ε₂ of 15 that is too damped to count as a plasmon. The lowest zero that is sharp, or has little loss, is the plasmon at 14.52 eV.", "For light polarised along b, the ε₂ of the transitions between bands is already over 1 at 0.3 eV, the lowest energy that is looked at, so no onset is given. A clear window, in which it stays under 1 just above the plasmon, is looked for only where the plasmon lies under 5 eV.", "At 633 nm, by axis, ε is −6.9 + 15i along a, −0.77 + 17i along b and 4.8 + 38i along c. Depending on the polarisation, it reflects 60% along a, 52% along b and 62% along c, a contrast of 9 points by the unrounded values.", "The absorption of a small sphere of it in water has no strong, clear peak between 0.5 and 5 eV, but rises to 85 μm² per μm³ by 5 eV. The sphere's plasmon needs ε₁ near −3.5 and a small ε₂.", "From 0.41 eV to 2.01 eV, ε₁ is negative for one polarisation and positive for another, and that is the widest of several such stretches. But to count as hyperbolic it has to be larger in size than ε₂ in both, and no such range is 0.05 eV wide. Within that stretch it comes nearest at 0.64 eV, where ε is −0.03 + 63i along a, −24 + 50i along b and 22 + 33i along c."]}, "run_times": {"this_property": ["r²SCAN single point with independent-particle optics (12 atoms, 280 k-points, 140-point k-mesh for the optics, 169 bands, k·p interpolation between the k-points): 2.0 min on 4 vCPUs (AMD EPYC)."]}}